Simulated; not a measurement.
{"formula": "KNO2", "space_group": "Cm", "property": "infrared spectrum", "method": {"name": "r²SCAN, from the harmonic vibrations at Γ and the Born charges", "program": "dft", "known_error": "In our tests of r²SCAN on 200 measured infrared and Raman lines of 41 crystals, half of the frequencies were within 1.6% and nine in ten within 7%, soft ones worst, but no intensity was compared with a measurement."}, "notes": ["By symmetry, the optical modes are 5A′ + 4A″, seen in both Raman and infrared spectra.", "Only a few kinds of bond are examined in naming a mode's motion, so it may also stretch others.", "The lines are at their harmonic, transverse frequencies. Stability away from Γ wasn't calculated. Intensities are areas, averaged over directions and for a mole of the formula as it's written. A relative one has the largest as 100. Brackets give the direction of the field that is absorbed. Only the main shares of the kinetic energy are given.", "The remaining notes are on the crystal's structure and ground state.", "The gap in r²SCAN is typically 20 to 30% too narrow, by our tests."], "values": {"infrared_active_lines": 9, "strongest_line_cm-1": 1243, "its_intensity_km_per_mol": 1043, "total_intensity_km_per_mol": 1265, "highest_polar_longitudinal_frequency_cm-1": 1361, "lines": [{"frequency_cm-1": 87, "symmetry": "A″ (∥ b)", "relative_intensity": 1, "raman_active": true, "kinetic_energy": "O 68%, N 18%", "motion": "turns NO₂ groups"}, {"frequency_cm-1": 125, "symmetry": "A′ (⊥ b)", "relative_intensity": 2, "raman_active": true, "kinetic_energy": "N 66%, K 33%"}, {"frequency_cm-1": 135, "symmetry": "A″ (∥ b)", "relative_intensity": 0, "raman_active": true, "kinetic_energy": "O 99%", "motion": "turns NO₂ groups"}, {"frequency_cm-1": 157, "symmetry": "A′ (⊥ b)", "relative_intensity": 5, "raman_active": true, "kinetic_energy": "K 43%, O 42%, N 16%"}, {"frequency_cm-1": 170, "symmetry": "A″ (∥ b)", "relative_intensity": 6, "raman_active": true, "kinetic_energy": "O 58%, K 39%"}, {"frequency_cm-1": 176, "symmetry": "A′ (⊥ b)", "relative_intensity": 5, "raman_active": true, "kinetic_energy": "O 52%, K 33%"}, {"frequency_cm-1": 824, "symmetry": "A′ (⊥ b)", "relative_intensity": 0, "raman_active": true, "kinetic_energy": "O 82%, N 18%", "motion": "bends NO₂ groups"}, {"frequency_cm-1": 1243, "symmetry": "A″ (∥ b)", "relative_intensity": 100, "raman_active": true, "kinetic_energy": "N 63%, O 37%", "motion": "stretches N–O antisymmetrically"}, {"frequency_cm-1": 1355, "symmetry": "A′ (⊥ b)", "relative_intensity": 2, "raman_active": true, "kinetic_energy": "N 52%, O 48%", "motion": "stretches N–O symmetrically"}]}, "structure": {"cell": {"a": 6.912, "b": 5.713, "c": 4.098, "beta": 116.6}, "sites": [["K", "2a", 0, 0, 0], ["N", "2a", 0.479, 0, 0.4173], ["O", "4b", 0.0757, 0.3143, 0.566]], "relaxed_in": "r²SCAN", "starting_structure": "a calculated one from the Materials Project"}, "ground_state": {"method": "r²SCAN", "program": "dft", "energy_above_hull_meV_per_atom": 16, "magnetic_order": "none"}, "notes_on_the_results": {"notes": ["The Born charges, as means over directions and each element's atoms, are 1.15 for K, 0.90 for N and −1.03 for O. A line's dipole needn't follow from the mean Born charges, since their principal values run from −0.18 to 2.72 for N and from −2.10 to −0.46 for O."]}, "run_times": {"this_property": ["r²SCAN DFPT Γ-point phonons, permittivity and Born charges with their ground state (4 atoms, 120 k-points, further k-points of its own for the field's response): 15 s on 4 vCPUs (AMD EPYC)."]}}